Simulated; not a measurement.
{"material": "amorphous Si₀.₇Ta₀.₃O₂.₁₅ on InP", "family": "amorphous insulators on silicon, germanium and other cubic channels", "design": {"channel": "InP", "host": "Si", "guest": "Ta", "share": 0.3, "nitrogen": 0}, "what": "one periodic stack of amorphous Si₀.₇Ta₀.₃O₂.₁₅ and InP(001), with two interfaces", "formula": "In48Ta14O113P40Si33", "method": "A stack is periodic, with two abrupt interfaces on InP(001), and has no native oxide, interlayer, hydrogen or fixed charge. Both of the channel's faces end in In. The insulator has just enough extra anions to take the electrons of the faces' cut bonds. The insulator was melted and quenched between the faces by the learned potential PET-MAD, with every mass set to 25 u, under restraints that keep the channel whole, its back bonds free of anions, the anions apart and the film unpolarised. Then r²SCAN relaxed it for up to about eight steps at one k-point, with the channel's inner planes held, and lined up the two sides by the potentials at their atoms. The insulator's edges are medians over 6 cells of the glass alone, which PET-MAD quenched and r²SCAN relaxed. They are from PBE0 with 1/ε∞ of exact exchange, in one snapshot of PET-MAD's zero-point and 300 K vibrations. The channel's edges are HSE06's at r²SCAN's lattice, with the valence edge raised as spin–orbit coupling raises r²SCAN's. The code is our DFT code, but for the channel's lattice and spin–orbit shift and the glass's ε∞, which are VASP's.", "check_against_measurements": {"summary": "This method failed its check, against internal photoemission from one group on 12 channels and photoemission from seven groups on silicon. Between channels, a change in the insulator's conduction edge over the channel's valence edge was 0.68 eV off (root mean square), where 0.5 was allowed and predicting no change gives 0.70. A change of insulator was 0.69 eV off for electrons, against 0.64, and 0.87 for holes, against 0.92. Without silica, both were about twice as far off as predicting no change. Against internal photoemission, the conduction edges of insulators other than silica lay 0.5 eV too low on silicon, on average, and 0.5 eV too high on germanium. Barriers for holes were 0.7 eV too high on average, and Al₂O₃'s and HfO₂'s on silicon 0.9 to 2.3 eV too high. Nine of the alloy channels weren't compared, SiGe among them. The channel's gap, which the barrier for electrons subtracts, is unchecked, as are the density, the permittivity and the bonds.", "properties": {}}, "caveats": ["The potential feels no long-range field, and it sets where the ions near the interface end up, and so the interface's dipole. Melting eight pairs again in r²SCAN moved their mean barriers by up to 0.7 eV, and the standard errors leave that out.", "A stack has a gap if r²SCAN gives it over 0.3 eV at its one k-point. The others are averaged in, and the mean is unsound if they are the majority.", "By our own rule, a cell is partly crystallised if its cations' strongest Bragg peak is over half a perfect crystal's. Glassy ones have 0.15 to 0.4 of it, and some lie between.", "The hybrid's gaps of these glasses can miss those of real films by about 2 eV either way. Silica's is 9.9 eV against a measured 8.9 (Afanas'ev and Stesmans, 2000)."], "this_stack": {"electron_barrier_ev": 3.965, "hole_barrier_ev": 2.741, "r2scan_gap_at_one_k_point_ev": 1.495}, "mean_of_all_stacks": {"electron_barrier_ev": 2.918, "hole_barrier_ev": 3.788, "percent_with_a_gap": 100.0}, "partly_crystallised": false, "strongest_bragg_peak_of_the_cations": 0.149, "mean_atom_of_the_channel_faces": {"bonds_to_insulator_anions": 2.25, "bonds_to_insulator_cations": 0.0, "bonds_along_the_face": 0.0, "share_with_under_four_bonds": 0.0}, "largest_force_left_ev_angstrom": 0.075, "quench_ps": 13.8, "structure_from_learned_potential": {"lattice_angstrom": [[11.81, 0.0, 0.0], [0.0, 11.81, 0.0], [0.0, 0.0, 34.36]], "sites_fractional": [["In", 0.0248, 0.0333, 0.435], ["In", 0.2484, 0.2629, 0.4323], ["In", 0.0198, 0.53, 0.4377], ["In", 0.2065, 0.7969, 0.4528], ["In", 0.4961, 0.9846, 0.423], ["In", 0.722, 0.2285, 0.4302], ["In", 0.5022, 0.5202, 0.4182], ["In", 0.7329, 0.7432, 0.4204], ["P", 0.1231, 0.3883, 0.3904], ["P", 0.3674, 0.127, 0.3874], ["P", 0.1239, 0.884, 0.3911], ["P", 0.3561, 0.64, 0.386], ["P", 0.6263, 0.3734, 0.3871], ["P", 0.8788, 0.1315, 0.39], ["P", 0.6265, 0.8788, 0.3784], ["P", 0.8813, 0.6238, 0.3884], ["In", 0.0021, 0.2575, 0.3456], ["In", 0.2491, 0.9993, 0.3441], ["In", 0.003, 0.7538, 0.3454], ["In", 0.2526, 0.503, 0.3439], ["In", 0.4971, 0.2477, 0.3439], ["In", 0.7605, 0.0083, 0.3426], ["In", 0.4918, 0.7431, 0.3422], ["In", 0.7542, 0.5, 0.3439], ["P", 0.125, 0.125, 0.3007], ["P", 0.375, 0.375, 0.3007], ["P", 0.125, 0.625, 0.3007], ["P", 0.375, 0.875, 0.3007], ["P", 0.625, 0.125, 0.3007], ["P", 0.875, 0.375, 0.3007], ["P", 0.625, 0.625, 0.3007], ["P", 0.875, 0.875, 0.3007], ["In", 0.0, 0.0, 0.2578], ["In", 0.25, 0.25, 0.2578], ["In", 0.0, 0.5, 0.2578], ["In", 0.25, 0.75, 0.2578], ["In", 0.5, 0.0, 0.2578], ["In", 0.75, 0.25, 0.2578], ["In", 0.5, 0.5, 0.2578], ["In", 0.75, 0.75, 0.2578], ["P", 0.125, 0.375, 0.2148], ["P", 0.375, 0.125, 0.2148], ["P", 0.125, 0.875, 0.2148], ["P", 0.375, 0.625, 0.2148], ["P", 0.625, 0.375, 0.2148], ["P", 0.875, 0.125, 0.2148], ["P", 0.625, 0.875, 0.2148], ["P", 0.875, 0.625, 0.2148], ["In", 0.0, 0.25, 0.1719], ["In", 0.25, 0.0, 0.1719], ["In", 0.0, 0.75, 0.1719], ["In", 0.25, 0.5, 0.1719], ["In", 0.5, 0.25, 0.1719], ["In", 0.75, 0.0, 0.1719], ["In", 0.5, 0.75, 0.1719], ["In", 0.75, 0.5, 0.1719], ["P", 0.125, 0.125, 0.1289], ["P", 0.375, 0.375, 0.1289], ["P", 0.125, 0.625, 0.1289], ["P", 0.375, 0.875, 0.1289], ["P", 0.625, 0.125, 0.1289], ["P", 0.875, 0.375, 0.1289], ["P", 0.625, 0.625, 0.1289], ["P", 0.875, 0.875, 0.1289], ["In", 0.0021, 0.9998, 0.0879], ["In", 0.2552, 0.2498, 0.0862], ["In", 0.9936, 0.5036, 0.0863], ["In", 0.2489, 0.7514, 0.0852], ["In", 0.5028, 0.9977, 0.0883], ["In", 0.7602, 0.2449, 0.0867], ["In", 0.4985, 0.4995, 0.0883], ["In", 0.7613, 0.7367, 0.086], ["P", 0.1299, 0.389, 0.046], ["P", 0.3959, 0.1344, 0.0464], ["P", 0.1163, 0.8764, 0.0426], ["P", 0.3831, 0.6248, 0.0434], ["P", 0.6371, 0.3853, 0.0502], ["P", 0.8968, 0.1316, 0.042], ["P", 0.6362, 0.8719, 0.0498], ["P", 0.8802, 0.6187, 0.0369], ["In", 0.0572, 0.2405, 0.0015], ["In", 0.2742, 0.9933, 0.0142], ["In", 0.9846, 0.7684, 0.9934], ["In", 0.2356, 0.53, 0.0024], ["In", 0.5554, 0.2429, 0.0047], ["In", 0.7775, 0.9823, 0.01], ["In", 0.5118, 0.7577, 0.0066], ["In", 0.7305, 0.5028, 0.9958], ["O", 0.0467, 0.4869, 0.7018], ["O", 0.2963, 0.2442, 0.9136], ["O", 0.626, 0.2201, 0.7325], ["Si", 0.4695, 0.7184, 0.5832], ["O", 0.0415, 0.552, 0.5364], ["Si", 0.9407, 0.4608, 0.5261], ["O", 0.0794, 0.8857, 0.7878], ["O", 0.0922, 0.6676, 0.4726], ["O", 0.4893, 0.0302, 0.9462], ["Si", 0.6763, 0.6451, 0.8392], ["Si", 0.0136, 0.3712, 0.725], ["O", 0.7754, 0.4295, 0.7775], ["O", 0.6902, 0.3466, 0.9673], ["Si", 0.2112, 0.8025, 0.5812], ["O", 0.1639, 0.1293, 0.4625], ["Si", 0.5505, 0.9643, 0.766], ["O", 0.2747, 0.9413, 0.822], ["O", 0.2942, 0.3758, 0.4744], ["O", 0.1903, 0.1245, 0.6196], ["O", 0.1732, 0.9343, 0.5784], ["O", 0.7697, 0.007, 0.5184], ["O", 0.9953, 0.0676, 0.8212], ["O", 0.7279, 0.5945, 0.6077], ["O", 0.0359, 0.5475, 0.8384], ["O", 0.9912, 0.9137, 0.6371], ["O", 0.0094, 0.2896, 0.6308], ["O", 0.576, 0.7689, 0.6068], ["O", 0.9493, 0.0135, 0.8938], ["O", 0.9691, 0.3416, 0.5476], ["Si", 0.7054, 0.2966, 0.9232], ["Ta", 0.4008, 0.8922, 0.9351], ["O", 0.4852, 0.0427, 0.7345], ["O", 0.9033, 0.8693, 0.8343], ["Ta", 0.8529, 0.8707, 0.5105], ["O", 0.6564, 0.4238, 0.7078], ["Si", 0.324, 0.4459, 0.8517], ["Si", 0.4993, 0.1769, 0.7291], ["O", 0.4699, 0.5221, 0.4785], ["O", 0.3397, 0.5773, 0.8423], ["O", 0.493, 0.9744, 0.8093], ["O", 0.4208, 0.6658, 0.7755], ["O", 0.5058, 0.7207, 0.5365], ["Si", 0.5479, 0.4943, 0.7217], ["O", 0.9047, 0.7195, 0.6184], ["O", 0.1002, 0.2732, 0.7125], ["Ta", 0.9028, 0.2456, 0.5867], ["O", 0.2857, 0.7754, 0.9268], ["O", 0.6897, 0.6496, 0.9631], ["O", 0.2373, 0.2249, 0.9811], ["O", 0.2484, 0.3208, 0.6582], ["O", 0.3347, 0.3744, 0.8117], ["O", 0.9628, 0.9452, 0.4799], ["Ta", 0.7461, 0.7598, 0.6073], ["O", 0.6619, 0.7242, 0.8797], ["O", 0.3794, 0.1131, 0.4873], ["Si", 0.5464, 0.7087, 0.7635], ["O", 0.1105, 0.8388, 0.862], ["Ta", 0.9109, 0.5057, 0.8042], ["Si", 0.4022, 0.915, 0.8373], ["O", 0.1335, 0.6235, 0.9022], ["O", 0.9666, 0.7641, 0.5279], ["O", 0.8292, 0.8447, 0.9775], ["O", 0.8749, 0.3894, 0.8444], ["Si", 0.6216, 0.0582, 0.9418], ["O", 0.4525, 0.5837, 0.5933], ["O", 0.7724, 0.2123, 0.4846], ["O", 0.1907, 0.6488, 0.7382], ["O", 0.8855, 0.3393, 0.7087], ["Si", 0.319, 0.315, 0.9547], ["O", 0.2398, 0.9335, 0.488], ["Si", 0.2481, 0.0658, 0.4958], ["Si", 0.963, 0.9478, 0.8001], ["O", 0.8379, 0.1305, 0.6258], ["O", 0.7675, 0.8887, 0.6407], ["O", 0.2632, 0.4384, 0.9543], ["O", 0.8103, 0.3754, 0.6036], ["O", 0.0538, 0.1481, 0.9516], ["O", 0.8047, 0.6075, 0.8319], ["Si", 0.0957, 0.5117, 0.8785], ["O", 0.1348, 0.7494, 0.6162], ["O", 0.4422, 0.4725, 0.6908], ["Ta", 0.1954, 0.1281, 0.9284], ["O", 0.8164, 0.1853, 0.7627], ["O", 0.5001, 0.3043, 0.485], ["O", 0.4312, 0.4154, 0.8797], ["Si", 0.351, 0.6842, 0.8148], ["O", 0.4051, 0.4217, 0.5421], ["O", 0.4969, 0.8684, 0.4679], ["Ta", 0.1063, 0.208, 0.6597], ["O", 0.181, 0.7312, 0.5415], ["O", 0.8402, 0.2972, 0.9162], ["O", 0.6474, 0.3783, 0.8923], ["Ta", 0.3975, 0.3461, 0.6616], ["Si", 0.7899, 0.0571, 0.7494], ["O", 0.4252, 0.2349, 0.7635], ["Si", 0.0213, 0.1025, 0.865], ["Si", 0.4117, 0.4073, 0.4954], ["Si", 0.7471, 0.4808, 0.5823], ["O", 0.024, 0.7398, 0.6828], ["O", 0.0069, 0.4372, 0.9047], ["O", 0.0594, 0.8136, 0.9356], ["O", 0.5308, 0.7955, 0.9446], ["Si", 0.5573, 0.4144, 0.8601], ["O", 0.4986, 0.4456, 0.7625], ["O", 0.9505, 0.6248, 0.7668], ["O", 0.934, 0.4485, 0.4793], ["O", 0.678, 0.0081, 0.7709], ["O", 0.8886, 0.9697, 0.7631], ["O", 0.0047, 0.2326, 0.8737], ["O", 0.2159, 0.1102, 0.5389], ["Si", 0.0691, 0.6778, 0.521], ["O", 0.5917, 0.6606, 0.4431], ["O", 0.7893, 0.0407, 0.7028], ["O", 0.5738, 0.1264, 0.4482], ["O", 0.77, 0.7941, 0.4749], ["O", 0.6902, 0.9445, 0.9287], ["O", 0.2239, 0.7289, 0.8087], ["O", 0.5427, 0.8379, 0.7489], ["Ta", 0.4849, 0.7187, 0.4825], ["O", 0.6529, 0.1701, 0.9169], ["Si", 0.7265, 0.136, 0.5201], ["Si", 0.1629, 0.7186, 0.9337], ["O", 0.4099, 0.9486, 0.883], ["Si", 0.9276, 0.342, 0.8834], ["O", 0.0012, 0.4014, 0.771], ["O", 0.4212, 0.7795, 0.839], ["O", 0.5914, 0.5397, 0.8463], ["Si", 0.4873, 0.4594, 0.5775], ["O", 0.6314, 0.7093, 0.8006], ["O", 0.7775, 0.1942, 0.5581], ["O", 0.2639, 0.0001, 0.9505], ["O", 0.6191, 0.4442, 0.5677], ["O", 0.5865, 0.1326, 0.5238], ["O", 0.3475, 0.7837, 0.5887], ["O", 0.0112, 0.0929, 0.6762], ["O", 0.2027, 0.4287, 0.8715], ["O", 0.4475, 0.3159, 0.9676], ["O", 0.1518, 0.0787, 0.8786], ["Ta", 0.8722, 0.0108, 0.6562], ["Ta", 0.7067, 0.7767, 0.9294], ["O", 0.8572, 0.763, 0.9077], ["O", 0.1443, 0.6651, 0.9779], ["O", 0.8216, 0.5091, 0.5434], ["Si", 0.1733, 0.8495, 0.8192], ["Si", 0.0144, 0.7789, 0.6373], ["O", 0.7714, 0.8151, 0.5589], ["Ta", 0.9658, 0.8581, 0.8851], ["Ta", 0.052, 0.6337, 0.723], ["Si", 0.4519, 0.3444, 0.7895], ["O", 0.3349, 0.7015, 0.4741], ["O", 0.5489, 0.3282, 0.8232], ["O", 0.3811, 0.8698, 0.9932], ["O", 0.6581, 0.0983, 0.9865], ["Si", 0.5065, 0.1681, 0.4879], ["O", 0.4568, 0.3688, 0.6125], ["O", 0.0163, 0.1198, 0.5743], ["O", 0.4493, 0.2157, 0.6866], ["Si", 0.1452, 0.0706, 0.5781], ["Ta", 0.7555, 0.3243, 0.7389], ["O", 0.5817, 0.6256, 0.728]]}, "structure_after_r2scan": {"lattice_angstrom": [[11.81, 0.0, 0.0], [0.0, 11.81, 0.0], [0.0, 0.0, 34.36]], "sites_fractional": [["In", 0.015, 0.0352, 0.4352], ["In", 0.2418, 0.2592, 0.4307], ["In", 0.0133, 0.5273, 0.4361], ["In", 0.1779, 0.8076, 0.4582], ["In", 0.4899, 0.9859, 0.4233], ["In", 0.7139, 0.2369, 0.4296], ["In", 0.4917, 0.5216, 0.4173], ["In", 0.7224, 0.7403, 0.4178], ["P", 0.1191, 0.3877, 0.3891], ["P", 0.3617, 0.1253, 0.3868], ["P", 0.1162, 0.8852, 0.3914], ["P", 0.3488, 0.6418, 0.3843], ["P", 0.6189, 0.3774, 0.3858], ["P", 0.8713, 0.1348, 0.3907], ["P", 0.6198, 0.8817, 0.3777], ["P", 0.8762, 0.6231, 0.3872], ["In", 1.0, 0.2552, 0.3456], ["In", 0.2447, 0.995, 0.3444], ["In", 0.0016, 0.7532, 0.3456], ["In", 0.2511, 0.5006, 0.3432], ["In", 0.4941, 0.2452, 0.3438], ["In", 0.7591, 0.0071, 0.343], ["In", 0.4893, 0.7409, 0.342], ["In", 0.752, 0.4987, 0.3434], ["P", 0.125, 0.125, 0.3007], ["P", 0.375, 0.375, 0.3007], ["P", 0.125, 0.625, 0.3007], ["P", 0.375, 0.875, 0.3007], ["P", 0.625, 0.125, 0.3007], ["P", 0.875, 0.375, 0.3007], ["P", 0.625, 0.625, 0.3007], ["P", 0.875, 0.875, 0.3007], ["In", 0.0, 0.0, 0.2578], ["In", 0.25, 0.25, 0.2578], ["In", 0.0, 0.5, 0.2578], ["In", 0.25, 0.75, 0.2578], ["In", 0.5, 0.0, 0.2578], ["In", 0.75, 0.25, 0.2578], ["In", 0.5, 0.5, 0.2578], ["In", 0.75, 0.75, 0.2578], ["P", 0.125, 0.375, 0.2148], ["P", 0.375, 0.125, 0.2148], ["P", 0.125, 0.875, 0.2148], ["P", 0.375, 0.625, 0.2148], ["P", 0.625, 0.375, 0.2148], ["P", 0.875, 0.125, 0.2148], ["P", 0.625, 0.875, 0.2148], ["P", 0.875, 0.625, 0.2148], ["In", 0.0, 0.25, 0.1719], ["In", 0.25, 0.0, 0.1719], ["In", 0.0, 0.75, 0.1719], ["In", 0.25, 0.5, 0.1719], ["In", 0.5, 0.25, 0.1719], ["In", 0.75, 0.0, 0.1719], ["In", 0.5, 0.75, 0.1719], ["In", 0.75, 0.5, 0.1719], ["P", 0.125, 0.125, 0.1289], ["P", 0.375, 0.375, 0.1289], ["P", 0.125, 0.625, 0.1289], ["P", 0.375, 0.875, 0.1289], ["P", 0.625, 0.125, 0.1289], ["P", 0.875, 0.375, 0.1289], ["P", 0.625, 0.625, 0.1289], ["P", 0.875, 0.875, 0.1289], ["In", 0.0023, 0.999, 0.0869], ["In", 0.2555, 0.248, 0.0858], ["In", 0.9935, 0.503, 0.0855], ["In", 0.2491, 0.7501, 0.0842], ["In", 0.5042, 0.9955, 0.0878], ["In", 0.7603, 0.2444, 0.0862], ["In", 0.4975, 0.5001, 0.0879], ["In", 0.7592, 0.7373, 0.0851], ["P", 0.1261, 0.3822, 0.0449], ["P", 0.3943, 0.1298, 0.0454], ["P", 0.1138, 0.8726, 0.0409], ["P", 0.3807, 0.621, 0.0414], ["P", 0.6314, 0.3796, 0.0491], ["P", 0.8921, 0.1277, 0.04], ["P", 0.6308, 0.8669, 0.0472], ["P", 0.874, 0.6136, 0.0354], ["In", 0.0497, 0.2348, 0.9996], ["In", 0.2732, 0.9888, 0.0121], ["In", 0.9786, 0.7629, 0.9924], ["In", 0.2322, 0.5212, 0.0012], ["In", 0.5507, 0.2364, 0.0029], ["In", 0.7727, 0.977, 0.0073], ["In", 0.5098, 0.7497, 0.002], ["In", 0.719, 0.4982, 0.9949], ["O", 0.034, 0.4809, 0.7019], ["O", 0.2899, 0.2333, 0.9126], ["O", 0.6101, 0.2129, 0.7283], ["Si", 0.451, 0.7146, 0.5815], ["O", 0.0237, 0.5413, 0.5344], ["Si", 0.9261, 0.4478, 0.5219], ["O", 0.0547, 0.8558, 0.7841], ["O", 0.0768, 0.6636, 0.473], ["O", 0.4773, 0.021, 0.9415], ["Si", 0.6634, 0.6341, 0.8373], ["Si", 0.0016, 0.364, 0.7245], ["O", 0.7644, 0.4183, 0.7757], ["O", 0.6827, 0.34, 0.9649], ["Si", 0.1939, 0.7979, 0.5804], ["O", 0.1564, 0.129, 0.4621], ["Si", 0.5264, 0.9556, 0.7642], ["O", 0.2487, 0.9242, 0.8168], ["O", 0.2887, 0.3777, 0.4703], ["O", 0.1764, 0.1183, 0.619], ["O", 0.1574, 0.9297, 0.5758], ["O", 0.7708, 0.0091, 0.5032], ["O", 0.9911, 0.0429, 0.8186], ["O", 0.7146, 0.5962, 0.598], ["O", 0.025, 0.5341, 0.8378], ["O", 0.9744, 0.911, 0.6364], ["O", 0.9963, 0.2849, 0.6284], ["O", 0.5601, 0.7686, 0.6027], ["O", 0.9422, 0.9974, 0.8916], ["O", 0.9532, 0.3299, 0.5442], ["Si", 0.6975, 0.2866, 0.9214], ["Ta", 0.3855, 0.8835, 0.9318], ["O", 0.4682, 0.0343, 0.7311], ["O", 0.8844, 0.8537, 0.8335], ["Ta", 0.8501, 0.8668, 0.5071], ["O", 0.651, 0.4196, 0.7044], ["Si", 0.318, 0.4393, 0.8511], ["Si", 0.4831, 0.1691, 0.7265], ["O", 0.4565, 0.5264, 0.4773], ["O", 0.3315, 0.5739, 0.847], ["O", 0.4653, 0.9743, 0.8065], ["O", 0.4094, 0.6416, 0.7768], ["O", 0.4795, 0.7166, 0.5345], ["Si", 0.5403, 0.4853, 0.7194], ["O", 0.8873, 0.7223, 0.6111], ["O", 0.09, 0.2679, 0.7112], ["Ta", 0.8883, 0.2395, 0.5852], ["O", 0.2735, 0.7633, 0.9241], ["O", 0.6696, 0.6497, 0.9647], ["O", 0.2299, 0.2117, 0.98], ["O", 0.2315, 0.3223, 0.6553], ["O", 0.3312, 0.3797, 0.8089], ["O", 0.9809, 0.9244, 0.4788], ["Ta", 0.7297, 0.763, 0.601], ["O", 0.6492, 0.7122, 0.8778], ["O", 0.3698, 0.1233, 0.4868], ["Si", 0.5291, 0.6967, 0.7632], ["O", 0.0931, 0.8175, 0.8584], ["Ta", 0.8991, 0.4948, 0.8035], ["Si", 0.3761, 0.9098, 0.8341], ["O", 0.1228, 0.6057, 0.9018], ["O", 0.9515, 0.7559, 0.5293], ["O", 0.824, 0.8395, 0.9745], ["O", 0.8612, 0.3799, 0.8436], ["Si", 0.6096, 0.0491, 0.9395], ["O", 0.4384, 0.5804, 0.5927], ["O", 0.7585, 0.2277, 0.4847], ["O", 0.1717, 0.6607, 0.7315], ["O", 0.8746, 0.3281, 0.7077], ["Si", 0.3107, 0.3031, 0.954], ["O", 0.2434, 0.9382, 0.489], ["Si", 0.2413, 0.0707, 0.4964], ["Si", 0.9448, 0.9268, 0.7985], ["O", 0.8206, 0.1318, 0.6261], ["O", 0.7509, 0.8885, 0.6354], ["O", 0.2529, 0.4259, 0.9533], ["O", 0.7917, 0.3704, 0.5977], ["O", 0.0448, 0.1475, 0.948], ["O", 0.7919, 0.5972, 0.8299], ["Si", 0.087, 0.495, 0.8772], ["O", 0.1149, 0.7462, 0.6149], ["O", 0.4321, 0.4634, 0.6895], ["Ta", 0.186, 0.1193, 0.926], ["O", 0.7972, 0.1727, 0.761], ["O", 0.4945, 0.3098, 0.4859], ["O", 0.4242, 0.4017, 0.8782], ["Si", 0.339, 0.6714, 0.8152], ["O", 0.3855, 0.4246, 0.5406], ["O", 0.494, 0.8701, 0.4677], ["Ta", 0.0923, 0.2042, 0.6584], ["O", 0.1656, 0.7247, 0.5405], ["O", 0.8318, 0.2799, 0.9142], ["O", 0.6426, 0.3687, 0.8899], ["Ta", 0.3815, 0.3403, 0.6596], ["Si", 0.7695, 0.044, 0.7486], ["O", 0.4121, 0.2268, 0.762], ["Si", 0.0126, 0.0849, 0.8621], ["Si", 0.4011, 0.4102, 0.4942], ["Si", 0.73, 0.4766, 0.5757], ["O", 0.988, 0.7274, 0.6791], ["O", 0.0014, 0.415, 0.9027], ["O", 0.0479, 0.7973, 0.9332], ["O", 0.5168, 0.7884, 0.939], ["Si", 0.5498, 0.4014, 0.8583], ["O", 0.5011, 0.4302, 0.7602], ["O", 0.9388, 0.614, 0.7662], ["O", 0.9289, 0.4344, 0.4751], ["O", 0.6558, 0.995, 0.7689], ["O", 0.867, 0.9556, 0.7628], ["O", 0.9873, 0.215, 0.867], ["O", 0.2049, 0.1118, 0.5393], ["Si", 0.0525, 0.6685, 0.5212], ["O", 0.5795, 0.6637, 0.4411], ["O", 0.7713, 0.0273, 0.7018], ["O", 0.5618, 0.1361, 0.4455], ["O", 0.7795, 0.7843, 0.4708], ["O", 0.6791, 0.9352, 0.9261], ["O", 0.2106, 0.7075, 0.8059], ["O", 0.5134, 0.8265, 0.7497], ["Ta", 0.4684, 0.7202, 0.4803], ["O", 0.6413, 0.1617, 0.915], ["Si", 0.7206, 0.1321, 0.5155], ["Si", 0.1528, 0.7037, 0.9323], ["O", 0.3802, 0.9445, 0.8797], ["Si", 0.9172, 0.3248, 0.8809], ["O", 0.9894, 0.3902, 0.7706], ["O", 0.4055, 0.7761, 0.8354], ["O", 0.5799, 0.5268, 0.8433], ["Si", 0.4703, 0.4561, 0.5761], ["O", 0.6185, 0.7002, 0.799], ["O", 0.7727, 0.1686, 0.5562], ["O", 0.2499, 0.9893, 0.949], ["O", 0.6002, 0.4403, 0.5633], ["O", 0.5813, 0.1256, 0.5203], ["O", 0.3292, 0.7782, 0.5886], ["O", 0.9922, 0.0924, 0.6742], ["O", 0.1951, 0.4147, 0.8686], ["O", 0.4398, 0.3073, 0.9662], ["O", 0.1434, 0.0692, 0.8762], ["Ta", 0.8546, 0.0084, 0.6549], ["Ta", 0.6936, 0.7689, 0.9271], ["O", 0.843, 0.7457, 0.9062], ["O", 0.1382, 0.6545, 0.9769], ["O", 0.8031, 0.4955, 0.5358], ["Si", 0.1529, 0.826, 0.8151], ["Si", 0.9925, 0.7754, 0.6347], ["O", 0.7535, 0.8284, 0.5532], ["Ta", 0.9527, 0.841, 0.8836], ["Ta", 0.0323, 0.6309, 0.7207], ["Si", 0.4454, 0.3356, 0.7878], ["O", 0.321, 0.7116, 0.4671], ["O", 0.54, 0.3134, 0.8218], ["O", 0.3761, 0.8626, 0.99], ["O", 0.6467, 0.0872, 0.984], ["Si", 0.4991, 0.1733, 0.4867], ["O", 0.4429, 0.3635, 0.6104], ["O", 0.0022, 0.1125, 0.5729], ["O", 0.4292, 0.2083, 0.6845], ["Si", 0.1315, 0.0666, 0.5774], ["Ta", 0.7423, 0.3148, 0.7369], ["O", 0.5668, 0.6184, 0.7266]]}, "definitions": "The barrier for holes is the channel's valence edge less the insulator's, and that for electrons is the insulator's conduction edge less the channel's. By our own rule, the glass's valence edge passes over one filled level for every 20 anions, which in oxides usually puts it 0.2 to 0.7 eV under the highest, and with nitrogen can put it further. Its conduction edge passes over up to as many empty levels that are spread over fewer than ten atoms.", "run_times": ["r²SCAN and HSE06 on the channel's crystal in our DFT code (8 atoms): 28 s on 16 vCPUs (AMD EPYC).", "melt, quench and vibrations of the glass with PET-MAD, 6 runs (107 atoms): 2,480 to 3,565 s each on 4 vCPUs (AMD EPYC).", "r²SCAN relaxation of the glass in our DFT code, 6 runs (107 atoms): 156 to 542 s each on 16 vCPUs (Intel Xeon).", "levels of the glass in our DFT code, once with HSE06 and twice with dielectric-dependent PBE0, 6 runs (107 atoms): 221 to 719 s each on 16 vCPUs (AMD EPYC, Intel Xeon).", "melt and quench of the insulator on the channel with PET-MAD, 10 runs (248 atoms): 634 to 2,780 s each on 16 vCPUs (AMD EPYC, Intel Xeon).", "r²SCAN relaxation of the stack in our DFT code, 10 runs (248 atoms): 253 to 411 s each on 16 vCPUs (AMD EPYC, Intel Xeon)."]}